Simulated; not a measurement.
{"formula": "ScHf2Al6", "space_group": "P6/mmm", "property": "optical response and colour of a metal", "method": {"name": "r²SCAN", "program": "dft", "known_error": "In our tests on 21 metals, its reflectance near 633 nm missed the measured one by 4 percentage points in the median, but by 19 to 28 in copper, TiN and AuAl₂, and in an earlier test by 38 in VN."}, "notes": ["The spectrum is that of independent particles, without local fields or spin–orbit coupling. The free electrons' damping isn't calculated, but taken as 0.1 eV. The transitions between bands are smeared by 0.1 eV, and their lifetimes, which would smooth peaks and dips, are left out.", "A reflectance is a flat surface's at normal incidence, and the colour is that of its mirror reflection in daylight. They and ε are means over polarisations. The film is free-standing and has that mean ε, and the sunlight is AM1.5G. The sphere is far smaller than the wavelength, and a value for a range is a mean over photon energy. The dip is the lowest clear local minimum from 390 to 750 nm, and its place is only rough.", "The lowest plasmon is taken as the first energy at which ε₁ rises through zero with an ε₂ under 2, or under 5 if that zero is sharp. The strongest peak of energy loss can lie far higher. Over 8 eV ε₁ often grazes zero, so the plasmon can be many eV wide, and another zero could have counted. Its energy hasn't been tested against measurement."], "values": {"unscreened_plasma_energy_of_free_electrons_eV": 4.54, "least_unscreened_plasma_energy_over_polarisations_eV": 3.06, "polarisation_of_plasmon_and_onset": "along c", "lowest_plasmon_eV": 16.42, "interband_onset_eV": null, "reflectance_percent": {"450 nm": 52, "550 nm": 47, "633 nm": 50, "650 nm": 50}, "permittivity_at_633_nm": {"ε1": 4.7, "ε2": 19}, "dip_in_reflectance": {"wavelength_nm": 550, "reflectance_percent": 47}, "interband_ε2": {"0.5 eV": 35, "0.75 eV": 23, "1 eV": 21, "1.25 eV": 23, "1.5 eV": 23, "2 eV": 18, "3 eV": 23, "5 eV": 10}, "colour_CIELAB": {"L*": 75, "a*": 3, "b*": -4, "C*": 5}, "sunlight_absorbed_by_an_opaque_piece_percent": 45, "daylight_through_a_10_nm_film_percent": 24, "width_of_hyperbolic_range_eV": 0.0, "absorption_of_a_small_sphere_in_water_um2_per_um3": {"400 to 700 nm": 10, "700 to 1350 nm": 5.3}, "mean_interband_ε2_from_800_to_2500_nm": 23}, "structure": {"cell": {"a": 7.659, "c": 3.124}, "sites": [["Sc", "1a", 0, 0, 0], ["Hf", "2c", "1/3", "2/3", 0], ["Al", "6k", 0.3336, 0, 0.5]], "relaxed_in": "r²SCAN", "starting_structure": "a calculated one from the Alexandria database"}, "ground_state": {"method": "r²SCAN", "program": "dft", "energy_above_hull_meV_per_atom": 85, "magnetic_order": "none"}, "notes_on_the_results": {"notes": ["The free electrons' plasma energy is 4.54 eV (3.1 across c and 6.6 along c). The plasmon is given for light polarised along c, where the crystal conducts best. That polarisation's ε₁ first rises through zero at 1.74 eV, but with an ε₂ of 18 that is too damped to count as a plasmon. The lowest zero that is sharp, or has little loss, is the plasmon at 16.42 eV.", "Up to 8 eV, the mean ε₂ of the transitions between bands has a local peak of 23 at 3.2 eV. For light polarised along c, the ε₂ of the transitions between bands is already over 1 at 0.3 eV, the lowest energy that is looked at, so no onset is given. A clear window, in which it stays under 1 just above the plasmon, is looked for only where the plasmon lies under 5 eV.", "The absorption of a small sphere of it in water has no strong, clear peak between 0.5 and 5 eV, but rises to 48 μm² per μm³ by 5 eV. The sphere's plasmon needs ε₁ near −3.5 and a small ε₂.", "From 0.72 eV to 1.73 eV, ε₁ is negative for one polarisation and positive for another, and that is the widest of several such stretches. But to count as hyperbolic it has to be larger in size than ε₂ in both, and no such range is 0.05 eV wide. Within that stretch it comes nearest at 1.12 eV, where ε is 13 + 27i across c and −15 + 18i along c."]}, "run_times": {"this_property": ["r²SCAN single point with independent-particle optics (9 atoms, 504 k-points, 106 bands, k·p interpolation between the k-points): 57 s on 4 vCPUs (AMD EPYC)."]}}